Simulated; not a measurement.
{"formula": "SrCu2O4", "space_group": "I4_1/a", "property": "point defect", "of": {"defect": "Fe on Cu's site"}, "method": {"name": "HSE06 supercell at one k-point, with the atoms held where r²SCAN left them after a search in PBEsol, and corrected for its size", "program": "VASP 6.6.1, with our DFT code for the band gap and the permittivities, and pydefect 0.10.1 for the correction", "known_error": "Twelve levels of V to Ni in five semiconductors, none an oxide or halide, lay 0.2 eV too near the valence band on average and up to 0.75."}, "notes": ["Charges from +1 to −3 were calculated, in a supercell of 70 atoms whose images lie 9.5 Å apart. There, at one mean-value k-point, away from Γ, VASP relaxed 26 defect structures with PBEsol, and then, with r²SCAN, the best at each charge that the defect held. A relaxation stops, often at its first step in the second functional, once it is predicted to gain under 4 meV more in the first or 8 meV in the second, and that gain is counted. One that runs out of steps may have up to 50 meV left. The size correction (after Kumagai and Oba) uses a static permittivity of 9.6 to 14.7 by axis.", "VASP then ran HSE06 on four of the defect's structures and on the perfect cell, with the atoms held. Those are the states that were stable in r²SCAN or might become so, with any other spin that lay lowest in PBEsol but that neither of the two could hold, and the hybrid hasn't tested any other charge. The valence-band top is the perfect cell's highest level, moved by r²SCAN's step from its k-point to the true top, and the gap of 2.3 eV is HSE06's by our DFT code.", "The remaining notes are on the crystal's structure and ground state.", "In our tests on oxides and fluorides of Cu or Ag that is beyond divalent, the gap in r²SCAN was typically 45 to 65% narrower than HSE06's, which may itself be too wide."], "caution": "Some of these results are doubtful; see the notes after them.", "structure": {"origin_choice": 2, "cell": {"a": 5.954, "c": 9.464}, "sites": [["Sr", "4a", 0, 0.25, 0.125], ["Cu", "8d", 0, 0, 0.5], ["O", "16f", 0.1426, 0.0103, 0.3283]], "relaxed_in": "r²SCAN", "starting_structure": "a calculated one, made by putting other elements into a structure from the Materials Project or the Crystallography Open Database and relaxing it with the learned potential PET-OMat"}, "values": {"stable_charges": null, "transition_levels": null}, "ground_state": {"method": "r²SCAN", "program": "our DFT code", "energy_above_hull_meV_per_atom": 0, "magnetic_order": "none"}, "notes_on_the_results": {"notes": ["Its levels in HSE06 aren't settled, since not every run finished soundly.", "Counting from the valence-band top, the study from r²SCAN's energies, in the same gap, has (+1/0) not settled.", "These further numbers aren't settled. A state at a charge of −1 isn't counted, since a carrier is held only weakly or loosely, and a distortion that wasn't calculated might trap it. If it is counted, then by HSE06's own states, at +1, 0 and −1, (+1/−1) lies 0.51 eV below the conduction-band bottom. The energy of so spread an electron depends on the cell. At its one k-point, the perfect crystal's lowest empty level lies 0.00 eV above the conduction-band bottom, and the electron gains up to 0.16 eV by exchange with itself."]}, "run_times": {"this_property": ["Our DFT code, r²SCAN single point (14 atoms, 4×4×4 k-mesh): 5 s on 4 vCPUs (Intel Xeon 6975P-C).", "Our DFT code, HSE06 single point with band energies (14 atoms, 5×5×5 k-mesh, bands at 1 k-point): 53 s on 16 vCPUs (Intel Xeon).", "Our DFT code, r²SCAN single point with band energies (14 atoms, 5×5×5 k-mesh, bands at 4 k-points): 5 s on 4 vCPUs (AMD EPYC).", "Our DFT code, r²SCAN DFPT Γ-point phonons, permittivity and Born charges with their ground state (14 atoms, 128 k-points, further k-points of its own for the field's response): 48 s on 16 vCPUs (Intel Xeon).", "pydefect, finite-size charge corrections, 25 runs: 1 to 3 s each on 4 vCPUs (AMD EPYC), summing to 53 s.", "Its runs, timed or not, include those on the perfect crystal, and the semilocal search for the defect's structures."]}}